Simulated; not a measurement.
{"formula": "HfFeSb", "space_group": "F-43m", "property": "Bader charges", "method": {"name": "r²SCAN, with Bader's analysis of the density", "program": "our DFT code", "known_error": "In our tests on over 100 crystals, our DFT code's and VASP's mean charges of an element differed by 0.01 e in the median, and by about 0.3 e at most, in perchlorates, where our DFT code's match a calculation with all the electrons."}, "notes": ["A Bader charge is not an oxidation state: in a salt it's usually smaller, and in an alloy it also counts how the atoms share the space.", "Our own script averages the atoms' charges, and gives any maximum of the density on a bond between two like atoms of a non-metal or metalloid to those atoms.", "Electrons between the atoms, as in an electride, count as an atom's unless the density has a maximum there.", "The values leave out spin–orbit coupling.", "The remaining notes are on the crystal's structure and ground state.", "r²SCAN puts the magnetic metals Cr, Fe and Co too low in energy beside many of their compounds, so one that has been made can seem unstable, most of all where that element is among its competing phases.", "r²SCAN can give a metal moments that are too large, or that the real one lacks, and can choose the wrong order."], "caution": "The crystal's structure or ground state is in some doubt; see the notes after the results.", "structure": {"cell": {"a": 6.123}, "sites": [["Hf", "4a", 0, 0, 0], ["Fe", "4c", 0.25, 0.25, 0.25], ["Sb", "4b", 0.5, 0.5, 0.5]], "relaxed_in": "r²SCAN", "starting_structure": "a calculated one from the Open Quantum Materials Database"}, "values": {"mean_charges_e": {"Hf": 1.42, "Fe": -0.72, "Sb": -0.71}, "mean_basin_volumes_Å3": {"Hf": 15.5, "Fe": 15.7, "Sb": 26.2}}, "ground_state": {"method": "r²SCAN", "program": "our DFT code", "energy_above_hull_meV_per_atom": 82, "magnetic_order": "ferromagnetic"}, "notes_on_the_results": {"notes": ["The remaining notes are on the crystal's structure and ground state.", "Learned potentials relaxed some other structures of this formula and put them higher, and DFT didn't calculate them, so one may still be lower."]}, "run_times": {"this_property": ["Our DFT code, r²SCAN single point with Bader charges (3 atoms, 16×16×16 k-mesh, spin-polarised): 76 s on 4 vCPUs (Intel Xeon)."]}}